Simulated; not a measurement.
{"formula": "LaRhBi2", "space_group": "P4/nmm", "property": "orbital make-up of the electronic states", "method": {"name": "r²SCAN+rVV10, with Löwdin's projections of the states", "program": "our DFT code", "known_error": "In our tests on 61 crystals, our DFT code and VASP agreed within 0.05 eV on a centre and 1 point on a share nine times in ten, but another choice of orbitals often changes a share by 10 to 60% of itself, and typically moves a centre by 0.1 eV, or by 0.3 for an early metal's d and 0.7 for a metal's p."}, "notes": ["Our DFT code projects the states on free atoms' orbitals, made orthogonal by Löwdin's method, and our own script averages over energy, so counts and shares are approximate.", "A shell's centre is the mean energy of the middle 80% of its filled states, over all its element's atoms, and its marks are the means around their 10% and 90% points. Its count includes its share of the bonds, so a formally empty shell has one too.", "Energies are from the Fermi level, and states are counted down to −12 eV, or −17 for La 5d, Bi 6s and Bi 6p. A shell may have gaps between its marks, so its centre is a mean and needn't be a level. Weight in a distant band can pull a mark far out, and the centre too.", "Densities of states are of both spins, and are converged to about 5%, except beside narrow peaks and in dips. Those at the Fermi level are averaged over about 0.1 eV, so beside a steep edge they take in its tail.", "The rest of the states lies in shells that aren't named, such as most elements' outer s, or in no orbital, as between the atoms. Most metals' empty p shells aren't projected on, so their neighbours' counts and shares take in part of that weight.", "The d shell of La is wide enough to take in part of the neighbours' states, so its weight in the filled states and at the Fermi level can be too high.", "The f shell of La is empty in the free atom, so its count is mixed in from other states, and its weight in the filled states and at the Fermi level depends much on the projection.", "These states are calculated without spin–orbit coupling, which would split Bi 6p.", "The remaining notes are on the crystal's structure and ground state.", "The magnetic orders were compared without spin–orbit coupling, which is strong on Rh, and can change which is lowest."], "caution": "The crystal's structure or ground state is in some doubt; see the notes after the results.", "structure": {"origin_choice": 2, "cell": {"a": 4.6, "c": 10.019}, "sites": [["La", "2c", 0.25, 0.25, 0.2356], ["Rh", "2a", 0.75, 0.25, 0], ["Bi", "2b", 0.75, 0.25, 0.5], ["Bi", "2c", 0.25, 0.25, 0.8499]], "relaxed_in": "r²SCAN+rVV10", "starting_structure": "a calculated one from the Alexandria database"}, "values": {"filled_shells": {"La 5d": {"electrons_per_atom": 2.2, "centre_eV": null, "lower_mark_eV": null, "upper_mark_eV": -0.4}, "La 4f": {"electrons_per_atom": 0.2, "centre_eV": -1.74, "lower_mark_eV": -4.6, "upper_mark_eV": -0.2}, "Rh 4d": {"electrons_per_atom": 8.4, "centre_eV": -2.53, "lower_mark_eV": -4.1, "upper_mark_eV": -1.1}, "Bi 6s": {"electrons_per_atom": 1.7, "centre_eV": -11.1, "lower_mark_eV": -12.0, "upper_mark_eV": -7.2}, "Bi 6p": {"electrons_per_atom": 3.2, "centre_eV": -2.85, "lower_mark_eV": -4.8, "upper_mark_eV": -0.8}}, "states_at_the_fermi_level_per_eV_per_atom": 0.57, "mean_states_per_eV_per_atom_in_ranges_from_the_fermi_level": {"−1.5 to 0 eV": 0.61, "−0.3 to 0 eV": 0.5, "0 to 0.3 eV": 0.7, "0 to 1.5 eV": 0.49}, "shares_at_the_fermi_level_percent": {"Rh 4d": 34, "Bi 6p": 33, "La 5d": 24, "La 4f": 4, "Bi 6s": 2, "the rest": 4}, "states_at_the_fermi_level_per_eV_per_atom_of_its_element": {"La 5d": 0.54, "La 4f": 0.091, "Rh 4d": 0.77, "Bi 6s": 0.023, "Bi 6p": 0.37}}, "ground_state": {"method": "r²SCAN+rVV10", "program": "our DFT code", "energy_above_hull_meV_per_atom": 21, "magnetic_order": "ferromagnetic", "kind_of_order_is_decided_in_this_method": false}, "notes_on_the_results": {"notes": ["Part of La 5d lies far down, among the s bands, which pull its lower mark down to −8.1 eV, and can pull its centre too, which comes out at −2.47 eV, so neither is given as a value.", "Within 1.5 eV of the Fermi level the density of states, per eV and atom and averaged over about 0.1 eV, is highest (1.09) at the lower end of that range. Within 1.5 eV of the Fermi level it is lowest (0.21) at +1.15 eV.", "The remaining notes are on the crystal's structure and ground state.", "The magnetic order is undecided, since the lowest states are too close to rank with confidence. DFT often gives a metal weak moments that the real one lacks, so this one's may not be real."]}, "run_times": {"this_property": ["Our DFT code, r²SCAN+rVV10 single point with density of states (8 atoms, 256 k-points, 1,372-point k-mesh for the density of states, spin-polarised): 41 s on 16 vCPUs (AMD EPYC)."]}}